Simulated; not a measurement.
{"formula": "LaFeO2(O2)", "space_group": "P-1", "property": "electric field gradients and quadrupole couplings", "method": {"name": "r²SCAN+U (U = 2.5 eV on Fe)", "program": "dft", "known_error": "In our tests on 74 crystals, none a known magnet or with a U, 83 quadrupole couplings lay typically 10% from the measured ones, but small ones can be far off, and in four salts with nearly degenerate d orbitals Fe's Mössbauer splittings were mostly 1.6 to 3 times too large."}, "notes": ["The gradients are for atoms at rest. Vzz is the tensor's principal value of largest size. A coupling is the size of eQVzz/h, for the isotope's tabulated quadrupole moment Q (Stone, IAEA, INDC(NDS)-0833, 2021). A site's number counts its element's sites in the structure's order.", "The gradients are those of the magnetic state, whose order, uneven filling of the orbitals or slight distortion can give a site a gradient or an asymmetry that the structure's symmetry forbids. Where it makes a site's atoms differ, the largest is given. An NQR line leaves out the hyperfine field of that order, which would split it.", "The remaining notes are on the crystal's structure and ground state.", "In our tests on oxides, the gap in r²SCAN with a U missed measured ones by 0.5 eV on average, and was about as often too wide as too narrow.", "r²SCAN+U can choose the wrong magnetic order, or give one to a crystal that really has none."], "caution": "The crystal's structure or ground state is in some doubt; see the notes after the results.", "structure": {"cell": {"a": 3.875, "b": 4.012, "c": 5.809, "alpha": 73.46, "beta": 76.09, "gamma": 65.32}, "sites": [["La", "1a", 0, 0, 0], ["Fe", "1h", 0.5, 0.5, 0.5], ["O", "2i", 0.0115, 0.1627, 0.5276], ["O", "2i", 0.3793, 0.3915, 0.8301]], "relaxed_in": "r²SCAN+U (U = 2.5 eV on Fe)", "starting_structure": "a calculated one from the Alexandria database"}, "values": {"sites": {"La": {"Vzz_1e21_V_per_m2": 11.2, "asymmetry": 0.13, "Vzz_axis": "at 87° to its shortest bond (to O)", "isotope": "139La", "quadrupole_coupling_size_MHz": 55.7, "highest_NQR_line_MHz": 11.9}, "Fe": {"Vzz_1e21_V_per_m2": -8.95, "asymmetry": 0.62}, "O1": {"Vzz_1e21_V_per_m2": 27.2, "asymmetry": 0.48, "isotope": "17O", "quadrupole_coupling_size_MHz": 16.8, "highest_NQR_line_MHz": 4.84}, "O2": {"Vzz_1e21_V_per_m2": 4.91, "asymmetry": 0.63, "isotope": "17O", "quadrupole_coupling_size_MHz": 3.04, "highest_NQR_line_MHz": 0.855}}}, "ground_state": {"method": "r²SCAN+U", "program": "dft", "energy_above_hull_meV_per_atom": 234, "magnetic_order": "antiferromagnetic"}, "notes_on_the_results": {"notes": ["The remaining notes are on the crystal's structure and ground state.", "Started from a learned potential's guess instead, DFT relaxes the crystal into another form, with space group C2/m and 12.84 Å³ per atom, which is 32 meV per atom lower, and which the energy above the hull doesn't count.", "The electrons with a U may settle in several states, and this is the lowest that a search found in this cell."]}, "run_times": {"this_property": ["r²SCAN+U single point with electric field gradients (12 atoms, 270 k-points, spin-polarised): 26 s on 16 vCPUs (AMD EPYC)."]}}